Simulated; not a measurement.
{"material": "R-3 Mo₃Te₄(11-20) on I4₁/amd YSi₂(001)", "family": "joints between two conductors", "design": {"substrate": "YSi2", "film": "Mo3Te4", "fit": 1}, "method": "One abrupt interface between two stoichiometric slabs in vacuum, at 0 K, with the film strained to the substrate. Indices are on the axes of each space group's standard setting. Each crystal was relaxed beforehand in r²SCAN+rVV10 in VASP. The learned potential PET-MAD ranked its faces and endings, and with D3 chose the arrangement, and but for magnetic metals and some other magnets set the film's thinning and inner displacements and each slab's far face, which DFT holds as they are. r²SCAN+rVV10 in our DFT code (PAW, 480 eV, dipole correction) relaxed up to 6 Å on each side of the interface, and the same atoms of each slab alone, for up to three pairs of endings. The values are those of the pair with the highest work of separation less the cost of its two cuts, which is the potential's less what the bare slabs gain in DFT.", "check_against_measurements": {"summary": "The works were compared with published values for 30 pairs. The 6 pairs of solid elements, whose values rest on estimated surface energies, were 0.27 J/m² off (root mean square), but the 24 of a metal on a carbide, nitride or boride, mostly measured as liquid drops and then raised by 28% (the median by which the solid metals' calculated surface energies exceed their liquids' measured surface tensions), were 1.3 J/m² too high on average, and their differences hardly beat predicting none (1.15 against 1.26 J/m²). The work functions of 41 faces, nearly all of elements, were 0.31 eV off, and 0.11 eV too low on average. Works between other compounds, and the distance, are unchecked. About a fifth of the library was added after this comparison: most of its magnets, ordered alloys and semimetals, every crystal of over 24 atoms, and those with Pr, Nd or a noble gas.", "properties": {"work of separation": {"bar": "missed, with an error in a change of 1.18 J/m², against a bar of 0.45 and 1.44 for predicting no change", "least_change_taken_as_resolved": "1.45 J/m²"}, "contact potential": {"bar": "missed, with an error in a change of 0.41 eV, against a bar of 0.30 and 0.82 for predicting no change", "least_change_taken_as_resolved": "0.45 eV"}}}, "warnings": ["Nothing tests how far the two crystals would react in time, or whether this interface could be grown. Other faces, endings or oxygen contents can give very different values."], "caution": "Some of these results are doubtful; see the notes after them.", "substrate": {"formula": "YSi2", "space_group": "I4_1/amd", "lattice_lengths_A": [3.953, 3.953, 14.593], "face": "(001)", "cells_in_the_ending": 1, "outer_planes_before_relaxing": "Si, Y at 1.2 Å, Si at 2.4 Å", "on_the_relaxed_bare_face": "each element's outermost atom lies at a depth of 0.0 Å for Si and 1.1 Å for Y", "bare_work_function_eV": 4.5}, "film": {"formula": "Mo3Te4", "space_group": "R-3", "lattice_lengths_A": [10.278, 10.278, 11.773], "face": "(11-20)", "cells_in_the_ending": 1, "outer_planes_before_relaxing": "Te, Te at 1.3 Å, MoTe at 1.8 Å, Mo₂ at 2.4 Å (the cut goes through a plane of Te₂, and leaves it partly filled, with Te)", "on_the_relaxed_bare_face": "each element's outermost atom lies at a depth of 0.0 Å for Te and 1.6 Å for Mo", "note": "The lattice lengths are the unstrained crystal's, and the bare levels the strained film's.", "bare_work_function_eV": 5.17}, "fit": "2 cells of Mo₃Te₄(11-20) on 9 of YSi₂(001), with [0001] along [010], in 140.6 Å² and 192 atoms; the film is strained by +0.7% and −0.1% in the plane and −0.1% along its normal", "values": {"work_of_separation_J_per_m2": 0.93, "shortest_distance_across_A": 2.59, "contact_potential_eV": 0.67}, "standard_errors": {}, "definitions": {"work_of_separation_J_per_m2": "The energy to part the interface into two relaxed slabs, with the film still strained.", "shortest_distance_across_A": "The shortest distance between an atom of the substrate and one of the film.", "contact_potential_eV": "The film's work function less the substrate's, on the bare faces that join."}, "search": ["the learned potential PET-MAD, with D3's dispersion, relaxed 32 placings, and has a work of separation of 0.94 J/m² for this one", "YSi₂ ends, before relaxing and in one cell of its face, in Si, Y at 1.2 Å, Si at 2.4 Å", "Mo₃Te₄ ends, before relaxing and in one cell of its face, in Te, Te at 1.3 Å, MoTe at 1.8 Å, Mo₂ at 2.4 Å (the cut goes through a plane of Te₂, and leaves it partly filled, with Te)"], "other_endings": [], "bonding": "shortest distance across 2.59 Å (Mo–Si, the film's atom first); contacts within 1.17 times their covalent radii and 0.7 Å of both atoms' shortest: Mo–Si 4.3 per nm² at 2.59–2.82 Å, Te–Si 3.6 per nm² at 2.63–2.90 Å, Te–Y 5.0 per nm² at 2.95–3.21 Å", "structure": {"cell_A": [[-11.858, 0.0, 0.0], [-3.953, -11.858, 0.0], [0.0, 0.0, 43.2]], "symbols": "Si Y Si Si Y Si Si Y Si Si Y Si Si Y Si Si Y Si Si Y Si Si Y Si Si Y Si Si Y Si Si Y Si Si Y Si Si Y Si Si Y Si Si Y Si Si Y Si Si Y Si Si Y Si Si Y Si Si Y Si Si Y Si Si Y Si Si Y Si Si Y Si Si Y Si Si Y Si Si Y Si Si Y Si Si Y Si Si Y Si Si Y Si Si Y Si Si Y Si Si Y Si Si Y Si Si Y Si Te Te Mo Te Mo Mo Te Te Mo Mo Te Mo Te Te Te Te Mo Te Mo Mo Te Te Mo Mo Te Mo Te Te Te Te Mo Te Mo Mo Te Te Mo Mo Te Mo Te Te Te Te Mo Te Mo Mo Te Te Mo Mo Te Mo Te Te Te Te Mo Te Mo Mo Te Te Mo Mo Te Mo Te Te Te Te Mo Te Mo Mo Te Te Mo Mo Te Mo Te Te", "substrate_atoms": 108, "positions_from_the_learned_potential_A": [[-9.88, -7.91, 6.57], [-11.85, -5.93, 7.66], [-9.88, -7.91, 8.86], [-9.88, -5.93, 10.1], [-11.86, -7.91, 11.3], [-9.88, -5.93, 12.41], [-11.86, -5.93, 13.66], [-9.86, -7.9, 14.77], [-11.87, -5.86, 15.98], [-11.9, -7.91, 17.04], [-9.79, -5.93, 18.24], [-10.57, -3.1, 21.2], [-9.88, -3.96, 6.57], [-11.85, -1.98, 7.66], [-9.88, -3.96, 8.86], [-9.88, -1.98, 10.1], [-11.86, -3.95, 11.3], [-9.88, -1.98, 12.41], [-11.86, -1.98, 13.66], [-9.87, -3.94, 14.81], [-11.91, -1.96, 16.02], [-11.98, -3.9, 17.3], [-9.9, -2.05, 18.21], [-9.9, -0.87, 21.02], [-5.93, -7.91, 6.57], [-7.9, -5.93, 7.66], [-5.93, -7.91, 8.86], [-5.93, -5.93, 10.1], [-7.91, -7.91, 11.3], [-5.93, -5.93, 12.41], [-7.91, -5.93, 13.66], [-5.92, -7.89, 14.74], [-7.82, -5.93, 15.97], [-7.78, -7.91, 17.22], [-5.97, -5.96, 18.77], [-3.86, -4.12, 20.11], [-5.93, -3.96, 6.57], [-7.9, -1.98, 7.66], [-5.93, -3.96, 8.86], [-5.93, -1.98, 10.1], [-7.91, -3.95, 11.3], [-5.93, -1.98, 12.41], [-7.91, -1.98, 13.66], [-5.91, -3.94, 14.77], [-7.87, -2.0, 15.99], [-7.82, -3.99, 17.21], [-5.96, -2.04, 18.45], [-8.12, -11.71, 19.73], [-5.93, -0.01, 6.57], [-11.85, -9.88, 7.66], [-5.93, -0.0, 8.86], [-9.88, -9.88, 10.1], [-7.91, -0.0, 11.3], [-9.88, -9.88, 12.41], [-11.86, -9.88, 13.66], [-5.89, -0.03, 14.84], [-11.87, -9.99, 15.97], [-7.91, -0.08, 17.34], [-9.82, -9.81, 18.1], [-8.02, -7.98, 19.57], [-13.83, -7.91, 6.57], [-3.95, -5.93, 7.66], [-13.83, -7.91, 8.86], [-13.83, -5.93, 10.1], [-3.95, -7.91, 11.3], [-13.83, -5.93, 12.41], [-3.95, -5.93, 13.66], [-13.88, -7.89, 14.8], [-3.99, -5.8, 16.08], [-4.1, -7.83, 17.24], [-2.02, -5.97, 18.49], [-11.89, -4.17, 19.62], [-1.97, -3.96, 6.57], [-3.95, -1.98, 7.66], [-1.97, -3.96, 8.86], [-1.97, -1.98, 10.1], [-3.95, -3.95, 11.3], [-1.98, -1.98, 12.41], [-3.95, -1.98, 13.66], [-2.01, -3.93, 14.81], [-3.93, -2.06, 16.15], [-3.97, -3.96, 17.65], [-2.07, -1.93, 18.85], [-15.66, -11.85, 19.7], [-1.97, -0.01, 6.57], [-7.9, -9.88, 7.66], [-1.97, -0.0, 8.86], [-5.93, -9.88, 10.1], [-3.95, -0.0, 11.3], [-5.93, -9.88, 12.41], [-7.91, -9.88, 13.66], [-1.99, -0.03, 14.82], [-7.82, -9.92, 15.99], [-3.94, -0.02, 17.37], [-5.93, -9.91, 18.56], [-3.97, -7.97, 19.58], [-9.88, -0.01, 6.57], [-3.95, -9.88, 7.66], [-9.88, -0.0, 8.86], [-13.83, -9.88, 10.1], [-11.86, -0.0, 11.3], [-13.83, -9.88, 12.41], [-3.95, -9.88, 13.66], [-9.9, -0.02, 14.82], [-4.04, -9.88, 16.01], [-0.09, -0.03, 17.36], [-13.94, -9.77, 18.11], [-11.72, -7.7, 19.32], [-1.84, -4.68, 36.63], [-3.95, -1.89, 35.39], [-4.0, -4.66, 34.94], [-3.94, -7.38, 34.84], [-1.77, -3.27, 34.28], [-13.62, -5.89, 34.11], [-6.31, -4.52, 33.5], [-11.31, -4.45, 33.49], [-4.03, -3.13, 32.81], [-4.02, -5.8, 32.58], [-1.84, -1.54, 32.15], [-1.71, -4.38, 31.92], [-13.7, -7.14, 31.59], [-5.82, -7.76, 31.55], [-3.87, -4.22, 30.27], [-7.84, -4.82, 30.19], [-11.93, -1.65, 29.88], [-11.78, -4.45, 29.7], [-5.66, -6.19, 29.23], [-5.67, -8.83, 29.0], [-2.33, -1.53, 28.34], [-3.39, -7.45, 28.34], [-0.05, -0.15, 27.69], [-11.91, -2.8, 27.46], [-5.8, -4.53, 27.0], [-5.66, -7.32, 26.81], [-9.74, -4.17, 26.5], [-1.85, -4.78, 26.42], [-11.79, -1.22, 25.16], [-3.92, -1.89, 25.08], [-4.0, -4.63, 24.68], [-3.96, -7.41, 24.37], [-1.73, -3.19, 24.11], [-13.59, -5.83, 23.88], [-6.23, -4.64, 23.06], [-11.22, -4.43, 23.34], [-3.95, -3.11, 22.53], [-3.93, -5.73, 22.15], [-1.76, -1.5, 21.92], [-1.69, -4.27, 21.58], [-13.52, -7.06, 21.47], [-8.19, -3.89, 20.17], [-9.74, -10.6, 36.63], [-11.85, -7.82, 35.39], [-11.91, -10.59, 34.94], [-7.9, -1.45, 34.84], [-9.68, -9.19, 34.28], [-9.67, -11.82, 34.11], [-14.22, -10.45, 33.5], [-7.36, -10.38, 33.49], [-11.94, -9.06, 32.81], [-11.92, -11.73, 32.58], [-9.75, -7.47, 32.15], [-9.61, -10.31, 31.92], [-5.79, -1.21, 31.59], [-9.77, -1.83, 31.55], [-11.78, -10.15, 30.27], [-3.89, -10.75, 30.19], [-7.98, -7.58, 29.88], [-7.83, -10.38, 29.7], [-9.61, -0.26, 29.23], [-9.63, -2.9, 29.0], [-10.24, -7.46, 28.34], [-7.35, -1.52, 28.34], [-7.96, -6.08, 27.69], [-7.96, -8.73, 27.46], [-13.71, -10.45, 27.0], [-9.61, -1.39, 26.81], [-5.78, -10.1, 26.5], [-9.76, -10.7, 26.42], [-7.84, -7.17, 25.15], [-11.81, -7.77, 25.11], [-11.92, -10.55, 24.79], [-7.83, -1.53, 24.57], [-9.6, -9.16, 24.12], [-9.58, -11.8, 23.9], [-14.18, -10.4, 23.22], [-7.33, -10.37, 23.15], [-11.82, -9.03, 22.64], [-11.9, -11.71, 22.42], [-9.63, -7.53, 21.91], [-9.59, -10.34, 21.62], [-5.85, -1.32, 21.47], [-11.91, -10.24, 20.18]], "relaxed_positions_A": [[-9.88, -7.91, 6.57], [-11.85, -5.93, 7.66], [-9.88, -7.91, 8.86], [-9.88, -5.93, 10.1], [-11.86, -7.91, 11.3], [-9.88, -5.93, 12.41], [-11.86, -5.93, 13.66], [-9.86, -7.91, 14.77], [-11.89, -5.86, 16.0], [-11.87, -7.91, 17.06], [-9.83, -5.89, 18.25], [-10.56, -3.02, 21.21], [-9.88, -3.96, 6.57], [-11.85, -1.98, 7.66], [-9.88, -3.96, 8.86], [-9.88, -1.98, 10.1], [-11.86, -3.95, 11.3], [-9.88, -1.98, 12.41], [-11.86, -1.98, 13.66], [-9.87, -3.95, 14.82], [-11.94, -1.92, 16.02], [-11.94, -3.88, 17.29], [-9.92, -2.02, 18.22], [-9.99, -0.75, 21.15], [-5.93, -7.91, 6.57], [-7.9, -5.93, 7.66], [-5.93, -7.91, 8.86], [-5.93, -5.93, 10.1], [-7.91, -7.91, 11.3], [-5.93, -5.93, 12.41], [-7.91, -5.93, 13.66], [-5.91, -7.89, 14.76], [-7.84, -5.94, 15.98], [-7.84, -7.92, 17.21], [-5.94, -6.01, 18.59], [-3.92, -4.17, 20.18], [-5.93, -3.96, 6.57], [-7.9, -1.98, 7.66], [-5.93, -3.96, 8.86], [-5.93, -1.98, 10.1], [-7.91, -3.95, 11.3], [-5.93, -1.98, 12.41], [-7.91, -1.98, 13.66], [-5.89, -3.95, 14.79], [-7.87, -2.02, 15.99], [-7.81, -3.99, 17.22], [-5.95, -2.03, 18.48], [-8.11, -11.69, 19.74], [-5.93, -0.01, 6.57], [-11.85, -9.88, 7.66], [-5.93, -0.0, 8.86], [-9.88, -9.88, 10.1], [-7.91, -0.0, 11.3], [-9.88, -9.88, 12.41], [-11.86, -9.88, 13.66], [-5.89, -0.04, 14.83], [-11.86, -9.98, 15.96], [-7.89, -0.09, 17.31], [-9.83, -9.83, 18.09], [-8.03, -7.96, 19.57], [-13.83, -7.91, 6.57], [-3.95, -5.93, 7.66], [-13.83, -7.91, 8.86], [-13.83, -5.93, 10.1], [-3.95, -7.91, 11.3], [-13.83, -5.93, 12.41], [-3.95, -5.93, 13.66], [-13.87, -7.89, 14.81], [-3.97, -5.73, 16.15], [-4.02, -7.84, 17.22], [-1.97, -5.96, 18.53], [-11.92, -4.05, 19.62], [-1.97, -3.96, 6.57], [-3.95, -1.98, 7.66], [-1.97, -3.96, 8.86], [-1.97, -1.98, 10.1], [-3.95, -3.95, 11.3], [-1.98, -1.98, 12.41], [-3.95, -1.98, 13.66], [-2.02, -3.92, 14.85], [-3.93, -2.12, 16.22], [-3.97, -3.95, 17.81], [-2.04, -1.89, 18.84], [-15.65, -11.77, 19.72], [-1.97, -0.01, 6.57], [-7.9, -9.88, 7.66], [-1.97, -0.0, 8.86], [-5.93, -9.88, 10.1], [-3.95, -0.0, 11.3], [-5.93, -9.88, 12.41], [-7.91, -9.88, 13.66], [-2.0, -0.02, 14.82], [-7.83, -9.96, 16.0], [-3.95, -0.05, 17.39], [-5.93, -9.88, 18.5], [-3.93, -7.97, 19.56], [-9.88, -0.01, 6.57], [-3.95, -9.88, 7.66], [-9.88, -0.0, 8.86], [-13.83, -9.88, 10.1], [-11.86, -0.0, 11.3], [-13.83, -9.88, 12.41], [-3.95, -9.88, 13.66], [-9.91, -0.02, 14.83], [-4.04, -9.89, 16.01], [-0.06, 0.0, 17.37], [-13.91, -9.79, 18.07], [-11.67, -7.71, 19.35], [-1.83, -4.66, 36.69], [-3.95, -1.88, 35.45], [-4.0, -4.64, 35.0], [-3.94, -7.36, 34.9], [-1.77, -3.25, 34.34], [-13.62, -5.87, 34.17], [-6.31, -4.51, 33.56], [-11.31, -4.43, 33.55], [-4.03, -3.11, 32.87], [-4.01, -5.78, 32.65], [-1.84, -1.52, 32.21], [-1.7, -4.36, 31.98], [-13.69, -7.12, 31.65], [-5.81, -7.74, 31.61], [-3.87, -4.2, 30.33], [-7.84, -4.8, 30.25], [-11.93, -1.63, 29.94], [-11.78, -4.43, 29.76], [-5.66, -6.17, 29.29], [-5.67, -8.81, 29.06], [-2.33, -1.51, 28.4], [-3.39, -7.43, 28.4], [-0.05, -0.13, 27.75], [-11.91, -2.78, 27.52], [-5.8, -4.51, 27.06], [-5.65, -7.3, 26.87], [-9.73, -4.15, 26.56], [-1.85, -4.76, 26.48], [-11.78, -1.21, 25.22], [-3.92, -1.85, 25.14], [-4.0, -4.59, 24.75], [-3.97, -7.4, 24.49], [-1.75, -3.16, 24.14], [-13.62, -5.82, 23.93], [-6.25, -4.61, 23.19], [-11.27, -4.4, 23.39], [-3.97, -3.09, 22.58], [-3.96, -5.71, 22.28], [-1.79, -1.5, 21.95], [-1.75, -4.27, 21.62], [-13.58, -7.07, 21.51], [-8.29, -3.89, 20.22], [-9.74, -10.59, 36.69], [-11.85, -7.8, 35.45], [-11.9, -10.57, 35.0], [-7.89, -1.43, 34.9], [-9.67, -9.18, 34.34], [-9.67, -11.8, 34.17], [-14.21, -10.43, 33.56], [-7.36, -10.36, 33.55], [-11.93, -9.04, 32.87], [-11.92, -11.71, 32.65], [-9.74, -7.45, 32.21], [-9.61, -10.29, 31.98], [-5.79, -1.19, 31.65], [-9.76, -1.81, 31.61], [-11.78, -10.13, 30.33], [-3.88, -10.73, 30.25], [-7.97, -7.56, 29.94], [-7.83, -10.36, 29.76], [-9.61, -0.24, 29.29], [-9.62, -2.88, 29.06], [-10.23, -7.44, 28.4], [-7.34, -1.5, 28.4], [-7.95, -6.06, 27.75], [-7.95, -8.71, 27.52], [-13.7, -10.44, 27.06], [-9.6, -1.38, 26.87], [-5.78, -10.08, 26.56], [-9.75, -10.69, 26.48], [-7.83, -7.17, 25.21], [-11.83, -7.78, 25.14], [-11.91, -10.55, 24.84], [-7.84, -1.5, 24.62], [-9.64, -9.15, 24.15], [-9.6, -11.78, 23.95], [-14.19, -10.39, 23.31], [-7.35, -10.38, 23.18], [-11.86, -9.02, 22.66], [-11.9, -11.7, 22.46], [-9.65, -7.51, 21.92], [-9.61, -10.32, 21.68], [-5.86, -1.31, 21.51], [-11.92, -10.22, 20.21]], "largest_force_eV_per_A": 0.054}, "notes_on_the_results": {"warnings": ["The joined cell has rearranged, moving an atom of Si in YSi₂ by 3.2 Å and an atom of Te in Mo₃Te₄ by 4.4 Å, and another search could end elsewhere.", "The crystals have begun to react or mix, and the values include that. These atoms have lost at least half of their shortest bonds to their own crystal, and are bonded to the other: 1 Te of Mo₃Te₄ (from Mo to Si)."]}, "run_times": ["structure search with the learned potential PET-MAD and D3 (192 atoms): 452 s on 16 vCPUs (AMD EPYC).", "r²SCAN+rVV10 relaxation of a slab in our DFT code, 3 runs (84 to 192 atoms): 160 to 539 s each on 16 vCPUs (Intel Xeon).", "r²SCAN+rVV10 single point of a slab in our DFT code (192 atoms): 449 s on 60 vCPUs (Intel Xeon).", "r²SCAN+rVV10 single point of a slab in our DFT code, 2 runs (84 to 108 atoms): 295 to 326 s each on 16 vCPUs (Intel Xeon)."]}